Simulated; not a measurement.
{"formula": "C10H18Cl2N2O4Zn", "space_group": "C2/c", "property": "relaxed structure and formation energy", "method": {"name": "r²SCAN+rVV10", "program": "dft", "known_error": "On molecular and organic crystals with hydrogen in our tests, none with a Hubbard U, it put 14 formation energies 0.1 eV per atom below their measured enthalpies, and made volumes 5% too small, on average. Its competing phases and elements may have used any of our builds. Put on one zero, their energies agreed within 0.13 meV per atom in nine of ten, but about one magnetic run in fifty ended in another state."}, "notes": ["The hull is built from a list of measured and predicted phases of these elements, in the same method. Most of those were relaxed by a learned potential and then loosely by DFT, which in a few left the potential's cell as it was.", "The formation energy leaves out zero-point energy, which matters with so much hydrogen, and in our tests those of compounds rich in N–H bonds lay 0.06 to 0.19 eV per atom below their measured enthalpies.", "The cohesive energy is relative to free atoms, and not to free molecules.", "An organic compound can lie far above the hull and still keep, since its bonds change only over high barriers.", "The groups are judged by their atoms' distances, and leave out bonds to metals.", "A label such as H1 counts that element's sites, in the structure's order.", "The formation energy is relative to N₂ molecules, H₂ molecules, hcp Zn, graphite, O₂ molecules and Cl₂ molecules.", "Our list of phases has no other structure of this formula, so none was compared.", "In a crystal of molecules, the gap in r²SCAN+rVV10 was typically 35 to 45% narrower than by G₀W₀ in our tests."], "structure": {"cell": {"a": 18.412, "b": 5.903, "c": 13.136, "beta": 105.06}, "sites": [["N", "8f", 0.1054, 0.1571, 0.1472], ["H", "8f", 0.052, 0.0539, 0.9925], ["H", "8f", 0.0587, 0.1109, 0.1711], ["H", "8f", 0.0614, 0.3536, 0.0099], ["H", "8f", 0.1264, 0.3103, 0.1831], ["H", "8f", 0.1626, 0.1388, 0.9287], ["H", "8f", 0.1894, 0.1893, 0.5403], ["H", "8f", 0.1972, 0.3265, 0.0355], ["H", "8f", 0.2037, 0.0179, 0.2489], ["H", "8f", 0.2374, 0.486, 0.3876], ["Zn", "4e", 0, 0.5409, 0.25], ["C", "8f", 0.0887, 0.1907, 0.0308], ["C", "8f", 0.1262, 0.2496, 0.6898], ["C", "8f", 0.1635, 0.0261, 0.6744], ["C", "8f", 0.1661, 0.1694, 0.0117], ["C", "8f", 0.2018, 0.0294, 0.5828], ["O", "8f", 0.0578, 0.2354, 0.6935], ["O", "8f", 0.165, 0.4235, 0.6987], ["Cl", "8f", 0.0722, 0.3163, 0.3731]], "relaxed_in": "r²SCAN+rVV10", "before_relaxation": {"source": "a measured one from the Crystallography Open Database", "space_group": "C2/c", "cell": {"a": 18.671, "b": 5.943, "c": 13.396, "beta": 104.64}, "sites": [["N", "8f", 0.107, 0.1528, 0.1493], ["H", "8f", 0.0557, 0.0695, 0.9978], ["H", "8f", 0.0677, 0.115, 0.1697], ["H", "8f", 0.0693, 0.3367, 0.0147], ["H", "8f", 0.126, 0.279, 0.178], ["H", "8f", 0.1626, 0.1275, 0.9414], ["H", "8f", 0.1892, 0.1814, 0.5456], ["H", "8f", 0.1963, 0.299, 0.0348], ["H", "8f", 0.2021, 0.0099, 0.2396], ["H", "8f", 0.2453, 0.4794, 0.3919], ["Zn", "4e", 0, 0.5458, 0.25], ["C", "8f", 0.0904, 0.1856, 0.035], ["C", "8f", 0.1267, 0.2509, 0.6922], ["C", "8f", 0.1639, 0.0309, 0.6752], ["C", "8f", 0.1665, 0.1608, 0.015], ["C", "8f", 0.2003, 0.0376, 0.5836], ["O", "8f", 0.0595, 0.2342, 0.6968], ["O", "8f", 0.1642, 0.4241, 0.7005], ["Cl", "8f", 0.0686, 0.3225, 0.3725]]}}, "values": {"formation_energy_eV_per_atom": -0.494, "energy_above_hull_meV_per_atom": 120, "cohesive_energy_eV_per_atom": 4.4, "band_gap_eV": 5.49, "gap_is_direct": false, "least_direct_gap_eV": 5.7, "density_g_per_cm3": 1.77, "volume_Å3_per_atom": 9.32, "magnetic_order": "none", "covalent_groups_of_non_metals_per_formula_unit": {"C5H9NO2": 2}, "dimensions_of_bonding": 0, "is_polar": false, "nearest_neighbours_Å": {"N–H": 1.03, "H–C": 1.09, "C–O": 1.24, "Zn–O": 1.96, "Zn–Cl": 2.24}, "neighbours": {"N": "2 H at 1.03 and 1.05 Å (109° apart) and 2 C at 1.49 and 1.50 Å (C–N–C 107°)", "H1, H3, H5, H6, H7, H8 and H9": "1 C at 1.09 Å", "H2": "1 N at 1.03 Å, facing 1 O at 2.07 Å (N–H···O 110°)", "H4": "1 N at 1.05 Å, facing 1 O at 1.72 Å (N–H···O 160°)", "Zn": "2 O at 1.96 Å (95° apart) and 2 Cl at 2.24 Å [ZnO₂Cl₂ tetrahedron, angles 95 to 114°]", "C1": "2 H at 1.09 Å (110° apart), 1 N at 1.49 Å and 1 C at 1.51 Å (N–C–C 102°)", "C2": "2 O at 1.24 and 1.28 Å (127° apart) and 1 C at 1.53 Å", "C3": "1 H at 1.09 Å, 1 N at 1.50 Å and 2 C at 1.53 and 1.54 Å", "C4 and C5": "2 H at 1.09 Å (108 to 109° apart) and 2 C at 1.51 to 1.54 Å (C–C–C 104 to 105°)", "O1": "1 C at 1.28 Å and 1 Zn at 1.96 Å (C–O–Zn 128°)", "O2": "1 C at 1.24 Å", "Cl": "1 Zn at 2.24 Å"}, "lowest_mixture_of_other_formulas": [{"formula": "NH4Cl", "space_group": "P-43m", "share_of_atoms": 0.324, "formation_energy_eV_per_atom": -0.706, "structure_is_from": "the Materials Project"}, {"formula": "H2O", "space_group": "R-3", "share_of_atoms": 0.243, "formation_energy_eV_per_atom": -1.067, "structure_is_from": "the Materials Project"}, {"formula": "C", "share_of_atoms": 0.243}, {"formula": "CH4", "space_group": "I-43m", "share_of_atoms": 0.135, "formation_energy_eV_per_atom": -0.258, "structure_is_from": "the Materials Project"}, {"formula": "ZnO", "space_group": "P6_3mc", "share_of_atoms": 0.054, "formation_energy_eV_per_atom": -1.665, "structure_is_from": "the Materials Project"}], "energy_above_that_mixture_meV_per_atom": 120}, "measured": ["Measured at 150 K: a = 18.671 Å, b = 5.943 Å, c = 13.396 Å and β = 104.64° (Lutz and Bakker, Acta Crystallographica C, 2003; COD 2013180). The relaxed volume is 4.1% smaller. In the measured cell, the relaxed fractional coordinates put every atom but H within 0.08 Å of its measured place, and every H within 0.20 Å. A measured place of H is often rough, above all where it was found with X-rays, which hardly see H and put it too near the atom that it is bonded to."], "notes_on_the_results": {"notes": ["DFT reaches this structure both by itself and after a learned potential has taken the relaxation's first steps. No distortion of lower symmetry was looked for, except any that an order of spins or orbitals brings, so the crystal may be unstable against one.", "The strongest bonds, judged by their lengths, form separate ZnC₁₀O₄N₂H₁₈Cl₂ groups, and the shortest contact between those is H–O at 1.72 Å. Between atoms other than H it is N–O at 2.72 Å.", "No moments survive from a start with parallel spins.", "The band gap is indirect, from a point near k = (0, 0.49, 0) to Γ. The least direct gap lies at a point near k = (0, 0.43, 0). Here k is in the reciprocal axes of the conventional cell."]}, "run_times": {"relaxation_and_ground_state": ["The learned potential PET-MAD, first guess at the structure, which DFT may not use (74 atoms): 51 s on 4 vCPUs (AMD EPYC).", "r²SCAN+rVV10 single point, 2 runs (74 atoms, 16 k-points, spin-polarised): 23 to 27 s each on 16 vCPUs (Intel Xeon).", "r²SCAN+rVV10 relaxation, 4 runs (74 atoms): from 6 s (16 k-points, 2 steps) to 71 s (16 k-points, 14 steps) on 16 vCPUs, summing to 1.8 min.", "r²SCAN+rVV10 single point with band energies, 2 runs (74 atoms, 16 k-points): 19 s (bands at 14 k-points) and 73 s (bands at 57 k-points) on 16 vCPUs (Intel Xeon).", "Together these used 69 vCPU-minutes."]}}